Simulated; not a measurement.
{"formula": "C12H12Cl3NO2", "space_group": "P-1", "property": "electric field gradients and quadrupole couplings", "method": {"name": "r²SCAN+rVV10", "program": "dft", "known_error": "In our tests on 74 crystals, 83 quadrupole couplings of various elements lay typically 10% from the measured ones, and within 25% four times in five, though small ones can be far off."}, "notes": ["The gradients are for atoms at rest. Vzz is the tensor's principal value of largest size. A coupling is the size of eQVzz/h, for the isotope's tabulated quadrupole moment Q (Stone, IAEA, INDC(NDS)-0833, 2021). A site's number counts its element's sites in the structure's order.", "Our tests had no ²H, and no ¹⁴N in a molecule. Where water or a CH₃, NH₃ or NH₄ group turns, a measured coupling is an average, and can be far smaller."], "caution": "Some of these results are doubtful; see the notes after them.", "structure": {"cell": {"a": 6.79, "b": 9.192, "c": 10.514, "alpha": 71.54, "beta": 84.14, "gamma": 83.84}, "sites": [["C", "2i", 0.0279, 0.4507, 0.2861], ["C", "2i", 0.0371, 0.7744, 0.5038], ["C", "2i", 0.0607, 0.4349, 0.8386], ["C", "2i", 0.1224, 0.659, 0.6281], ["C", "2i", 0.2196, 0.101, 0.9716], ["C", "2i", 0.2711, 0.937, 0.0153], ["C", "2i", 0.2739, 0.1963, 0.8449], ["C", "2i", 0.3041, 0.5641, 0.5903], ["C", "2i", 0.371, 0.8682, 0.9121], ["C", "2i", 0.3683, 0.1213, 0.7416], ["C", "2i", 0.3888, 0.4496, 0.7144], ["C", "2i", 0.4195, 0.9536, 0.7851], ["H", "2i", -0.0165, 0.7155, 0.4401], ["H", "2i", 0.0469, 0.6464, 0.1079], ["H", "2i", 0.0812, 0.5149, 0.3459], ["H", "2i", 0.0875, 0.1525, 0.4698], ["H", "2i", 0.0994, 0.4969, 0.9051], ["H", "2i", 0.1504, 0.8486, 0.4436], ["H", "2i", 0.1579, 0.3876, 0.2521], ["H", "2i", 0.1704, 0.7227, 0.6907], ["H", "2i", 0.2629, 0.5021, 0.5247], ["H", "2i", 0.4188, 0.6394, 0.5351], ["H", "2i", 0.4364, 0.5133, 0.7768], ["H", "2i", 0.5172, 0.3786, 0.6916], ["O", "2i", 0.2443, 0.8552, 0.1323], ["O", "2i", 0.3857, 0.1953, 0.6234], ["N", "2i", 0.2387, 0.3505, 0.7988], ["Cl", "2i", 0.1141, 0.1708, 0.0996], ["Cl", "2i", 0.4162, 0.6734, 0.9659], ["Cl", "2i", 0.474, 0.1212, 0.3367]], "relaxed_in": "r²SCAN+rVV10", "starting_structure": "a measured one from the Crystallography Open Database"}, "values": {"sites": {"C1": {"Vzz_1e21_V_per_m2": 0.75, "asymmetry": 0.41}, "C2": {"Vzz_1e21_V_per_m2": 0.54, "asymmetry": 0.29}, "C3": {"Vzz_1e21_V_per_m2": 3.38, "asymmetry": 0.31}, "C4": {"Vzz_1e21_V_per_m2": -0.28, "asymmetry": 0.56}, "C5": {"Vzz_1e21_V_per_m2": 3.54, "asymmetry": 0.38}, "C6": {"Vzz_1e21_V_per_m2": 3.24, "asymmetry": 0.26}, "C7": {"Vzz_1e21_V_per_m2": -1.87, "asymmetry": 0.85}, "C8": {"Vzz_1e21_V_per_m2": -0.66, "asymmetry": 0.9}, "C9": {"Vzz_1e21_V_per_m2": -3.12, "asymmetry": 0.62}, "C10": {"Vzz_1e21_V_per_m2": 3.89, "asymmetry": 0.05}, "C11": {"Vzz_1e21_V_per_m2": 3.57, "asymmetry": 0.22}, "C12": {"Vzz_1e21_V_per_m2": -2.62, "asymmetry": 0.82}, "H1": {"Vzz_1e21_V_per_m2": 2.8, "asymmetry": 0.04, "isotope": "2H", "quadrupole_coupling_size_MHz": 0.193, "highest_NQR_line_MHz": 0.147}, "H2": {"Vzz_1e21_V_per_m2": 2.74, "asymmetry": 0.08, "isotope": "2H", "quadrupole_coupling_size_MHz": 0.19, "highest_NQR_line_MHz": 0.146}, "H3": {"Vzz_1e21_V_per_m2": 2.71, "asymmetry": 0.02, "isotope": "2H", "quadrupole_coupling_size_MHz": 0.188, "highest_NQR_line_MHz": 0.141}, "H4": {"Vzz_1e21_V_per_m2": 2.81, "asymmetry": 0.03, "isotope": "2H", "quadrupole_coupling_size_MHz": 0.194, "highest_NQR_line_MHz": 0.147}, "H5": {"Vzz_1e21_V_per_m2": 2.65, "asymmetry": 0.06, "isotope": "2H", "quadrupole_coupling_size_MHz": 0.183, "highest_NQR_line_MHz": 0.14}, "H6": {"Vzz_1e21_V_per_m2": 2.78, "asymmetry": 0.03, "isotope": "2H", "quadrupole_coupling_size_MHz": 0.192, "highest_NQR_line_MHz": 0.145}, "H7": {"Vzz_1e21_V_per_m2": 2.71, "asymmetry": 0.02, "isotope": "2H", "quadrupole_coupling_size_MHz": 0.187, "highest_NQR_line_MHz": 0.141}, "H8": {"Vzz_1e21_V_per_m2": 2.64, "asymmetry": 0.0, "isotope": "2H", "quadrupole_coupling_size_MHz": 0.183, "highest_NQR_line_MHz": 0.137}, "H9": {"Vzz_1e21_V_per_m2": 2.72, "asymmetry": 0.01, "isotope": "2H", "quadrupole_coupling_size_MHz": 0.188, "highest_NQR_line_MHz": 0.142}, "H10": {"Vzz_1e21_V_per_m2": 2.7, "asymmetry": 0.02, "isotope": "2H", "quadrupole_coupling_size_MHz": 0.186, "highest_NQR_line_MHz": 0.141}, "H11": {"Vzz_1e21_V_per_m2": 2.62, "asymmetry": 0.06, "isotope": "2H", "quadrupole_coupling_size_MHz": 0.181, "highest_NQR_line_MHz": 0.139}, "H12": {"Vzz_1e21_V_per_m2": 2.76, "asymmetry": 0.1, "isotope": "2H", "quadrupole_coupling_size_MHz": 0.191, "highest_NQR_line_MHz": 0.148}, "O1": {"Vzz_1e21_V_per_m2": -17.8, "asymmetry": 0.12, "isotope": "17O", "quadrupole_coupling_size_MHz": 11.0, "highest_NQR_line_MHz": 3.29}, "O2": {"Vzz_1e21_V_per_m2": -18.7, "asymmetry": 0.35, "isotope": "17O", "quadrupole_coupling_size_MHz": 11.6, "highest_NQR_line_MHz": 3.39}, "N": {"Vzz_1e21_V_per_m2": -8.4, "asymmetry": 0.15, "isotope": "14N", "quadrupole_coupling_size_MHz": 4.15, "highest_NQR_line_MHz": 3.27}, "Cl1": {"Vzz_1e21_V_per_m2": 36.7, "asymmetry": 0.18, "Vzz_axis": "towards a neighbouring C", "isotope": "35Cl", "quadrupole_coupling_size_MHz": 72.4, "highest_NQR_line_MHz": 36.4}, "Cl2": {"Vzz_1e21_V_per_m2": 35.6, "asymmetry": 0.27, "Vzz_axis": "towards a neighbouring C", "isotope": "35Cl", "quadrupole_coupling_size_MHz": 70.3, "highest_NQR_line_MHz": 35.5}, "Cl3": {"Vzz_1e21_V_per_m2": 37.2, "asymmetry": 0.22, "Vzz_axis": "towards a neighbouring C", "isotope": "35Cl", "quadrupole_coupling_size_MHz": 73.6, "highest_NQR_line_MHz": 37.1}}}, "ground_state": {"method": "r²SCAN+rVV10", "program": "dft", "energy_above_hull_meV_per_atom": 303, "magnetic_order": "none"}, "notes_on_the_results": {"notes": ["By Löwdin's projections, Cl1's p orbital along the axis of Vzz holds 1.26 electrons, and the two across it 1.93 each on average; Cl2's p orbital along the axis of Vzz holds 1.26 electrons, and the two across it 1.91 each on average; Cl3's p orbital along the axis of Vzz holds 1.23 electrons, and the two across it 1.91 each on average. These counts move charge from anions to cations, so they compare only between sites with like neighbours, and to about 0.03 electron. In our tests such counts followed large changes of a gradient, but not always those of about 10%.", "Where the asymmetry is near 1, Vzz's sign and axis say little.", "The remaining notes are on the crystal's structure and ground state.", "Its volume ends 5% smaller than in the measured structure from which it began. The calculation leaves out thermal and zero-point expansion.", "In our tests on crystals of molecules, so narrow a gap in r²SCAN+rVV10 was typically 25 to 40% narrower than HSE06's, which may itself be too narrow."]}, "run_times": {"this_property": ["r²SCAN+rVV10 single point with electric field gradients (60 atoms, 60 k-points): 28 s on 16 vCPUs (AMD EPYC).", "r²SCAN+rVV10 single point (60 atoms, 60 k-points): 36 s on 16 vCPUs (AMD EPYC).", "Together these used 17 vCPU-minutes."]}}